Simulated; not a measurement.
{"formula": "K3CuPd2F9", "space_group": "C2/m", "property": "electric field gradients and quadrupole couplings", "method": {"name": "r²SCAN+U (U = 3 eV on Cu)", "program": "dft", "known_error": "In our tests on 74 crystals, none a known magnet or with a U, 83 quadrupole couplings lay typically 10% from the measured ones, but small ones can be far off, and in four salts with nearly degenerate d orbitals Fe's Mössbauer splittings were mostly 1.6 to 3 times too large."}, "notes": ["The gradients are for atoms at rest. Vzz is the tensor's principal value of largest size. A coupling is the size of eQVzz/h, for the isotope's tabulated quadrupole moment Q (Stone, IAEA, INDC(NDS)-0833, 2021). A site's number counts its element's sites in the structure's order.", "The gradients are those of the magnetic state, whose order, uneven filling of the orbitals or slight distortion can give a site a gradient or an asymmetry that the structure's symmetry forbids. Where it makes a site's atoms differ, the largest is given. An NQR line leaves out the hyperfine field of that order, which would split it.", "The remaining notes are on the crystal's structure and ground state.", "r²SCAN+U can choose the wrong magnetic order, or give one to a crystal that really has none.", "Where Cu is beyond divalent, the gap and the moments can be false: r²SCAN with a U gave both to LaCuO₃, whose films are paramagnetic metals (Wang et al., arXiv:2504.07369, 2025).", "With a U, an order of the d orbitals can distort a crystal far more than it really does."], "caution": "The crystal's structure or ground state is in some doubt; see the notes after the results.", "structure": {"cell": {"a": 10.17, "b": 5.959, "c": 7.255, "beta": 91.62}, "sites": [["K", "2a", 0, 0, 0], ["K", "4i", 0.3374, 0, 0.3338], ["Cu", "2c", 0, 0, 0.5], ["Pd", "4i", 0.3286, 0, 0.8252], ["F", "2b", 0, 0.5, 0], ["F", "4e", 0.25, 0.25, 0], ["F", "4i", 0.1418, 0, 0.6732], ["F", "8j", 0.0933, 0.2449, 0.3487]], "relaxed_in": "r²SCAN+U (U = 3 eV on Cu)", "starting_structure": "a calculated one from the Alexandria database"}, "values": {"sites": {"K1": {"Vzz_1e21_V_per_m2": -0.91, "asymmetry": 0.03, "isotope": "39K", "quadrupole_coupling_size_MHz": 1.33, "highest_NQR_line_MHz": 0.665}, "K2": {"Vzz_1e21_V_per_m2": 0.35, "asymmetry": 0.64, "isotope": "39K", "quadrupole_coupling_size_MHz": 0.508, "highest_NQR_line_MHz": 0.271}, "Cu": {"Vzz_1e21_V_per_m2": 26.9, "asymmetry": 0.01, "Vzz_axis": "towards a neighbouring F", "isotope": "63Cu", "quadrupole_coupling_size_MHz": 143, "highest_NQR_line_MHz": 71.5}, "Pd": {"Vzz_1e21_V_per_m2": null}, "F1": {"Vzz_1e21_V_per_m2": 15.3, "asymmetry": 0.0}, "F2": {"Vzz_1e21_V_per_m2": 14.9, "asymmetry": 0.01}, "F3": {"Vzz_1e21_V_per_m2": 13.9, "asymmetry": 0.01}, "F4": {"Vzz_1e21_V_per_m2": 11.4, "asymmetry": 0.01}}}, "ground_state": {"method": "r²SCAN+U", "program": "dft", "energy_above_hull_meV_per_atom": 16, "magnetic_order": "antiferromagnetic"}, "notes_on_the_results": {"notes": ["In 10²¹ V/m², Vzz comes out as +2.62 (asymmetry 0.03) at Pd. That isn't given as a value, since it's what is left of large parts that cancel, on which our codes have disagreed.", "By Löwdin's projections, Cu's d orbitals hold 9.18 electrons, and dxy + dx²−y² − (dxz + dyz)/2 − dz² is +0.76, with z along the axis of Vzz. These counts move charge from anions to cations, so they compare only between sites with like neighbours, and to about 0.03 electron. A positive imbalance makes Vzz more positive, but uneven p orbitals, which aren't counted, often outweigh it.", "The remaining notes are on the crystal's structure and ground state.", "The crystal's relaxation began in space group P-3m1 with 15 atoms in the primitive cell, and didn't keep that symmetry.", "The electrons with a U may settle in several states, and this is the lowest that a search found in this cell.", "The crystal has moments on Pd, which has no U, and in our tests on such compounds the gap in r²SCAN+U was typically a third of HSE06's."]}, "run_times": {"this_property": ["r²SCAN+U single point with electric field gradients (30 atoms, 96 k-points, spin-polarised): 52 s on 16 vCPUs (Intel Xeon).", "r²SCAN+U single point (30 atoms, 96 k-points, spin-polarised): 91 s on 16 vCPUs (Intel Xeon).", "Together these used 38 vCPU-minutes."]}}